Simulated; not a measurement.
{"formula": "Ba2ZrSe2S2", "space_group": "I4/mmm", "property": "infrared spectrum", "method": {"name": "r²SCAN+rVV10, from the harmonic vibrations at Γ and the Born charges, with the response to a field in r²SCAN", "program": "dft", "known_error": "In our tests of r²SCAN on 200 measured infrared and Raman lines of 41 crystals, half of the frequencies were within 1.6% and nine in ten within 7%, soft ones worst, but no intensity was compared with a measurement."}, "notes": ["By symmetry, the optical modes are 2A1g + 2Eg, seen in Raman spectra alone; 3A2u + 4Eu, seen in infrared spectra alone; and B2u, seen in neither.", "Only a few kinds of bond are examined in naming a mode's motion, so it may also stretch others.", "The lines are at their harmonic, transverse frequencies. Stability away from Γ wasn't calculated. Intensities are areas, averaged over directions and for a mole of the formula as it's written. A relative one has the largest as 100, and is null where symmetry forbids the line. Brackets give the direction of the field that is absorbed. Only the main shares of the kinetic energy are given."], "caution": "The crystal's structure or ground state is in some doubt; see the notes after the results.", "values": {"infrared_active_lines": 7, "strongest_line_cm-1": 352, "its_intensity_km_per_mol": 2596, "total_intensity_km_per_mol": 5504, "highest_polar_longitudinal_frequency_cm-1": 425, "lines": [{"frequency_cm-1": 60, "symmetry": "Eg", "relative_intensity": null, "raman_active": true, "kinetic_energy": "Ba 95%"}, {"frequency_cm-1": 67, "symmetry": "Eu (⊥ c)", "relative_intensity": 16, "raman_active": false, "kinetic_energy": "Se 69%, Ba 26%"}, {"frequency_cm-1": 81, "symmetry": "Eu (⊥ c)", "relative_intensity": 9, "raman_active": false, "kinetic_energy": "Zr 71%, Ba 20%"}, {"frequency_cm-1": 89, "symmetry": "Eg", "relative_intensity": null, "raman_active": true, "kinetic_energy": "Se 95%"}, {"frequency_cm-1": 106, "symmetry": "A1g", "relative_intensity": null, "raman_active": true, "kinetic_energy": "Ba 100%"}, {"frequency_cm-1": 111, "symmetry": "A2u (∥ c)", "relative_intensity": 6, "raman_active": false, "kinetic_energy": "Ba 53%, Zr 19%, Se 19%"}, {"frequency_cm-1": 115, "symmetry": "Eu (⊥ c)", "relative_intensity": 49, "raman_active": false, "kinetic_energy": "S 88%"}, {"frequency_cm-1": 142, "symmetry": "B2u", "relative_intensity": null, "raman_active": false, "kinetic_energy": "S 100%"}, {"frequency_cm-1": 160, "symmetry": "A2u (∥ c)", "relative_intensity": 31, "raman_active": false, "kinetic_energy": "Zr 64%, S 19%, Se 17%"}, {"frequency_cm-1": 189, "symmetry": "A1g", "relative_intensity": null, "raman_active": true, "kinetic_energy": "Se 100%"}, {"frequency_cm-1": 197, "symmetry": "A2u (∥ c)", "relative_intensity": 0, "raman_active": false, "kinetic_energy": "S 61%, Se 38%"}, {"frequency_cm-1": 352, "symmetry": "Eu (⊥ c)", "relative_intensity": 100, "raman_active": false, "kinetic_energy": "S 91%", "motion": "stretches Zr–S"}]}, "structure": {"cell": {"a": 4.973, "c": 16.377}, "sites": [["Ba", "4e", 0, 0, 0.3614], ["Zr", "2a", 0, 0, 0], ["Se", "4e", 0, 0, 0.1654], ["S", "4c", 0, 0.5, 0]], "relaxed_in": "r²SCAN+rVV10", "starting_structure": "a calculated one, made by putting other elements into a structure from the Materials Project or the Crystallography Open Database and relaxing it with the learned potential PET-OMat"}, "ground_state": {"method": "r²SCAN+rVV10", "program": "dft", "energy_above_hull_meV_per_atom": 0, "magnetic_order": "none"}, "notes_on_the_results": {"notes": ["The Born charges, as means over directions and each element's atoms, are 2.70 for Ba, 7.10 for Zr, −2.87 for Se and −3.38 for S. A line's dipole needn't follow from the mean Born charges, since their principal values run from 5.40 to 7.95 for Zr, from −3.98 to −2.31 for Se and from −6.31 to −1.60 for S.", "The remaining notes are on the crystal's structure and ground state.", "At its size, the gap in r²SCAN+rVV10 is typically 20 to 40% too narrow, by our tests, and can be under half the real one."]}, "run_times": {"this_property": ["r²SCAN+rVV10 finite-difference Γ-point phonons with their ground state (7 atoms, 243 k-points): 64 s on 16 vCPUs (Intel Xeon).", "r²SCAN DFPT permittivity and Born charges with their ground state (7 atoms, 243 k-points, further k-points of its own for the field's response): 50 s on 16 vCPUs (AMD EPYC).", "Together these used 30 vCPU-minutes."]}}